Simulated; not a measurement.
{"formula": "La6CrGe2S14", "space_group": "P1", "property": "effective masses", "method": {"name": "r²SCAN without spin–orbit coupling or phonons, as the bare bands' conductivity masses, averaged over each edge's carriers at 300 K", "program": "The DFT code and BoltzTraP2 26.3.1", "known_error": "We have no test on magnets or on bands as narrow as its holes', whose masses depend strongly on the functional, and whose real carriers often hop as small polarons."}, "notes": ["A carrier's mass is the harmonic mean over directions.", "The distance to the next band is the least at one k-point, among the states within 0.1 eV of the edge.", "The moments are held in their order, which a real crystal may have lost at 300 K. Another order, even of nearly the same energy, can halve or double a heavy mass.", "The remaining notes are on the crystal's structure and ground state.", "r²SCAN can choose the wrong magnetic order, or give one to a crystal that really has none."], "caution": "Some of these results are doubtful; see the notes after them.", "structure": {"cell": {"a": 5.85, "b": 10.272, "c": 10.402, "alpha": 119.22, "beta": 90.44, "gamma": 90.03}, "sites": [["La", "1a", 0, 0, 0], ["La", "1a", 0.0014, 0.4138, 0.512], ["La", "1a", 0.0048, 0.8901, 0.409], ["La", "1a", 0.4951, 0.123, 0.7645], ["La", "1a", 0.4971, 0.6466, 0.8694], ["La", "1a", 0.5004, 0.5331, 0.2759], ["Cr", "1a", 0.7343, 0.7674, 0.6369], ["Ge", "1a", 0.0792, 0.4373, 0.9708], ["Ge", "1a", 0.587, 0.0988, 0.3058], ["S", "1a", 0.2143, 0.1021, 0.3088], ["S", "1a", 0.2259, 0.3582, 0.7474], ["S", "1a", 0.2292, 0.2863, 0.0451], ["S", "1a", 0.2288, 0.6631, 0.1139], ["S", "1a", 0.4853, 0.937, 0.8973], ["S", "1a", 0.5051, 0.8471, 0.4843], ["S", "1a", 0.5072, 0.5332, 0.5561], ["S", "1a", 0.707, 0.4335, 0.968], ["S", "1a", 0.7331, 0.8731, 0.1637], ["S", "1a", 0.7343, 0.2473, 0.2279], ["S", "1a", 0.7352, 0.1791, 0.5296], ["S", "1a", 0.963, 0.0017, 0.7235], ["S", "1a", 0.9635, 0.6853, 0.7889], ["S", "1a", 0.9833, 0.6, 0.3789]], "relaxed_in": "r²SCAN", "starting_structure": "a calculated one from the Materials Project"}, "values": {"electron_mass_mₑ": 2.9, "electron_masses_by_direction_mₑ": {"at 16° from b": 2.0, "at 16° from a": 2.4, "normal to the ab plane": 9.6}, "electron_density_of_states_mass_mₑ": 3.6, "effective_density_of_conduction_states_at_300_K_per_cm3": 1.7e+20, "distance_to_the_next_conduction_band_of_its_spin_eV": 0.0, "hole_mass_mₑ": 35, "hole_masses_by_direction_mₑ": {"at 24° from [10−1]": 32, "at 25° from the normal to the bc plane": 35, "at 2° from b": 39}, "hole_density_of_states_mass_mₑ": 11, "effective_density_of_valence_states_at_300_K_per_cm3": 8.7e+20, "distance_to_the_next_valence_band_of_its_spin_eV": 1.11}, "ground_state": {"method": "r²SCAN", "program": "dft", "energy_above_hull_meV_per_atom": 0, "magnetic_order": "antiferromagnetic"}, "notes_on_the_results": {"notes": ["The gap of these bands, 0.75 eV, is well under HSE06's, 1.86, but HSE06 can overstate the gaps of such compounds, so either may be the nearer.", "The magnetic cell is twice as large as the crystal's primitive cell. That folds the bands, so the next band can be the same one, brought from another wavevector.", "The remaining notes are on the crystal's structure and ground state.", "The crystal's relaxation began in space group P3 with 23 atoms in the primitive cell, and didn't keep that symmetry.", "Without a U, the gap in r²SCAN of a compound with moments on an open d shell can be several times too narrow."]}, "run_times": {"this_property": ["r²SCAN single point with band energies, 7 runs (46 atoms, 48 k-points, spin-polarised): from 90 s (bands at 2 k-points) to 24 min (bands at 267 k-points) on 16 vCPUs (AMD EPYC), summing to 84 min.", "BoltzTraP2, band interpolation and Boltzmann transport (46 atoms, 16 bands, 477 irreducible k-points): 25 s on 4 vCPUs (AMD EPYC).", "Together these used 22 vCPU-hours."]}}